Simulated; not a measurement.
{"series": "On α-AlF₃(01-12) at its fivefold site, one Al atom takes one NH₂ after another", "what_changes": "their number", "about": "These values are gathered from the members' own records, and the series may have further members that aren't given here. A pair of members is compared in the methods that have both. The methods disagree on it if two put it in opposite orders, each by more than any stated margin, and it's otherwise too close to tell if one is within that margin. Signs are counted likewise. A percentage is null where the mean size is within the margin. Agreement between methods doesn't show that they're right.", "quantities": [{"quantity": "the energy to take up the last ligand from its acid, in eV", "methods_and_checks": ["A model of a step in thermal atomic layer etching. Materials and reagents are varied systematically, so this pair needn't be a known or workable etch. Each value is the energy of its equation's right side less the left, so a large positive one is a very unfavourable step. What isn't in square brackets is a gas. Each gas is the one written molecule, though some would condense or form dimers, as those of Al and Ga do strongly. Plane-wave PAW DFT, with no zero-point terms. Learned potentials proposed the structures, r²SCAN+rVV10 converged them, and any other method is a single point on those. RPBE has no dispersion term, so can put a state that dispersion binds, as it does a large adsorbed molecule, far too high. This sort missed our check against the temperatures at which chlorosilanes and TiCl₄ begin to etch fluoride powders, which tests only an order. Over 17 cases, the energy of an atom's whole removal from one flat face in r²SCAN+rVV10 put 28 of 38 like pairs (74%) in the measured order, where the mark was 75% and chance gives 50%. Those cases rest on seven slabs, and no other ligand or sort of surface was tested. With two or more ligands on the atom, one search alone can miss a far lower form. "], "members": [{"member": "1", "note": "[surface] + NH₃ → [Al with 1 NH₂] + HF.", "r²SCAN+rVV10": 0.5, "HSE06-D3(BJ)": 0.38, "rev-vdW-DF2": 0.42, "RPBE": 0.59, "ωB97M-V": 0.44}, {"member": "2", "note": "[Al with 1 NH₂] + NH₃ → [Al with 2 NH₂] + HF.", "r²SCAN+rVV10": 0.99, "HSE06-D3(BJ)": 0.95, "rev-vdW-DF2": 0.91, "RPBE": 1.13, "ωB97M-V": 0.92}, {"member": "3", "note": "[Al with 2 NH₂] + NH₃ → [Al with 3 NH₂] + HF. By a learned potential, the surface with 3 NH₂ on its Al atom and 3 F fewer is metastable by about 0.4 eV.", "r²SCAN+rVV10": 1.46, "HSE06-D3(BJ)": 1.29, "rev-vdW-DF2": 1.41, "RPBE": 1.67, "ωB97M-V": 1.39}], "agreement": {"margin": 0.03, "all methods but RPBE": {"on_each_member's_sign": {"agree": 3, "disagree": 0}, "on_each_pair's_order": {"agree": 3, "disagree": 0}}, "all methods": {"on_each_member's_sign": {"agree": 3, "disagree": 0}, "on_each_pair's_order": {"agree": 3, "disagree": 0}}, "HSE06-D3(BJ) against r²SCAN+rVV10": {"on_each_member's_sign": {"agree": 3, "disagree": 0}, "on_each_pair's_order": {"agree": 3, "disagree": 0}, "mean_difference": -0.11, "mean_absolute_difference_as_percent_of_the_mean_size": 11.2, "mean_absolute_difference_in_changes_between_members_as_percent_of_their_mean_size": 13.5}, "rev-vdW-DF2 against r²SCAN+rVV10": {"on_each_member's_sign": {"agree": 3, "disagree": 0}, "on_each_pair's_order": {"agree": 3, "disagree": 0}, "mean_difference": -0.07, "mean_absolute_difference_as_percent_of_the_mean_size": 7.1, "mean_absolute_difference_in_changes_between_members_as_percent_of_their_mean_size": 3.1}, "ωB97M-V against r²SCAN+rVV10": {"on_each_member's_sign": {"agree": 3, "disagree": 0}, "on_each_pair's_order": {"agree": 3, "disagree": 0}, "mean_difference": -0.0667, "mean_absolute_difference_as_percent_of_the_mean_size": 6.8, "mean_absolute_difference_in_changes_between_members_as_percent_of_their_mean_size": 1.0}, "RPBE against r²SCAN+rVV10": {"on_each_member's_sign": {"agree": 3, "disagree": 0}, "on_each_pair's_order": {"agree": 3, "disagree": 0}, "mean_difference": 0.147, "mean_absolute_difference_as_percent_of_the_mean_size": 14.9, "mean_absolute_difference_in_changes_between_members_as_percent_of_their_mean_size": 12.5}}}, {"quantity": "the energy for the atom to leave with its ligands, in eV", "methods_and_checks": ["A model of a step in thermal atomic layer etching. Materials and reagents are varied systematically, so this pair needn't be a known or workable etch. Each value is the energy of its equation's right side less the left, so a large positive one is a very unfavourable step. What isn't in square brackets is a gas. Each gas is the one written molecule, though some would condense or form dimers, as those of Al and Ga do strongly. Plane-wave PAW DFT, with no zero-point terms. Learned potentials proposed the structures, r²SCAN+rVV10 converged them, and any other method is a single point on those. RPBE has no dispersion term, so can put a state that dispersion binds, as it does a large adsorbed molecule, far too high. This sort missed our check against the temperatures at which chlorosilanes and TiCl₄ begin to etch fluoride powders, which tests only an order. Over 17 cases, the energy of an atom's whole removal from one flat face in r²SCAN+rVV10 put 28 of 38 like pairs (74%) in the measured order, where the mark was 75% and chance gives 50%. Those cases rest on seven slabs, and no other ligand or sort of surface was tested. With two or more ligands on the atom, one search alone can miss a far lower form. "], "members": [{"member": "1", "note": "[Al with 1 NH₂] → [vacancy] + AlF₂(NH₂). In r²SCAN+rVV10 the vacancy can heal by 0.7 eV.", "r²SCAN+rVV10": 6.06, "HSE06-D3(BJ)": 5.65, "rev-vdW-DF2": 5.17, "RPBE": 3.49, "ωB97M-V": 5.84}, {"member": "2", "note": "[Al with 2 NH₂] → [vacancy] + AlF(NH₂)₂. In r²SCAN+rVV10 the vacancy can heal by 0.7 eV.", "r²SCAN+rVV10": 6.1, "HSE06-D3(BJ)": 5.67, "rev-vdW-DF2": 5.26, "RPBE": 3.38, "ωB97M-V": 5.91}, {"member": "3", "note": "[Al with 3 NH₂] → [vacancy] + Al(NH₂)₃. By a learned potential, the surface with 3 NH₂ on its Al atom and 3 F fewer is metastable by about 0.4 eV. In r²SCAN+rVV10 the vacancy can heal by 0.7 eV.", "r²SCAN+rVV10": 5.81, "HSE06-D3(BJ)": 5.48, "rev-vdW-DF2": 4.98, "RPBE": 2.85, "ωB97M-V": 5.65}], "agreement": {"margin": 0.03, "all methods but RPBE": {"on_each_member's_sign": {"agree": 3, "disagree": 0}, "on_each_pair's_order": {"agree": 2, "disagree": 0, "too_close_to_tell": 1}}, "all methods": {"on_each_member's_sign": {"agree": 3, "disagree": 0}, "on_each_pair's_order": {"agree": 2, "disagree": 1}}, "HSE06-D3(BJ) against r²SCAN+rVV10": {"on_each_member's_sign": {"agree": 3, "disagree": 0}, "on_each_pair's_order": {"agree": 2, "disagree": 0, "too_close_to_tell": 1}, "mean_difference": -0.39, "mean_absolute_difference_as_percent_of_the_mean_size": 6.5, "mean_absolute_difference_in_changes_between_members_as_percent_of_their_mean_size": 34.5}, "rev-vdW-DF2 against r²SCAN+rVV10": {"on_each_member's_sign": {"agree": 3, "disagree": 0}, "on_each_pair's_order": {"agree": 3, "disagree": 0}, "mean_difference": -0.853, "mean_absolute_difference_as_percent_of_the_mean_size": 14.2, "mean_absolute_difference_in_changes_between_members_as_percent_of_their_mean_size": 20.7}, "ωB97M-V against r²SCAN+rVV10": {"on_each_member's_sign": {"agree": 3, "disagree": 0}, "on_each_pair's_order": {"agree": 3, "disagree": 0}, "mean_difference": -0.19, "mean_absolute_difference_as_percent_of_the_mean_size": 3.2, "mean_absolute_difference_in_changes_between_members_as_percent_of_their_mean_size": 20.7}, "RPBE against r²SCAN+rVV10": {"on_each_member's_sign": {"agree": 3, "disagree": 0}, "on_each_pair's_order": {"agree": 2, "disagree": 1}, "mean_difference": -2.75, "mean_absolute_difference_as_percent_of_the_mean_size": 45.9, "mean_absolute_difference_in_changes_between_members_as_percent_of_their_mean_size": 134.5}}}, {"quantity": "the energy of the whole removal from this site, in eV", "methods_and_checks": ["A model of a step in thermal atomic layer etching. Materials and reagents are varied systematically, so this pair needn't be a known or workable etch. Each value is the energy of its equation's right side less the left, so a large positive one is a very unfavourable step. What isn't in square brackets is a gas. Each gas is the one written molecule, though some would condense or form dimers, as those of Al and Ga do strongly. Plane-wave PAW DFT, with no zero-point terms. Learned potentials proposed the structures, r²SCAN+rVV10 converged them, and any other method is a single point on those. RPBE has no dispersion term, so can put a state that dispersion binds, as it does a large adsorbed molecule, far too high. This sort missed our check against the temperatures at which chlorosilanes and TiCl₄ begin to etch fluoride powders, which tests only an order. Over 17 cases, the energy of an atom's whole removal from one flat face in r²SCAN+rVV10 put 28 of 38 like pairs (74%) in the measured order, where the mark was 75% and chance gives 50%. Those cases rest on seven slabs, and no other ligand or sort of surface was tested. With two or more ligands on the atom, one search alone can miss a far lower form. "], "members": [{"member": "1", "note": "[surface] + NH₃ → [vacancy] + AlF₂(NH₂) + HF. In r²SCAN+rVV10 the vacancy can heal by 0.7 eV.", "r²SCAN+rVV10": 6.56, "HSE06-D3(BJ)": 6.03, "rev-vdW-DF2": 5.58, "RPBE": 4.08, "ωB97M-V": 6.28}, {"member": "2", "note": "[surface] + 2 NH₃ → [vacancy] + AlF(NH₂)₂ + 2 HF. In r²SCAN+rVV10 the vacancy can heal by 0.7 eV.", "r²SCAN+rVV10": 7.59, "HSE06-D3(BJ)": 6.99, "rev-vdW-DF2": 6.58, "RPBE": 5.1, "ωB97M-V": 7.27}, {"member": "3", "note": "[surface] + 3 NH₃ → [vacancy] + Al(NH₂)₃ + 3 HF. In r²SCAN+rVV10 the vacancy can heal by 0.7 eV.", "r²SCAN+rVV10": 8.75, "HSE06-D3(BJ)": 8.09, "rev-vdW-DF2": 7.71, "RPBE": 6.25, "ωB97M-V": 8.4}], "agreement": {"margin": 0.03, "all methods but RPBE": {"on_each_member's_sign": {"agree": 3, "disagree": 0}, "on_each_pair's_order": {"agree": 3, "disagree": 0}}, "all methods": {"on_each_member's_sign": {"agree": 3, "disagree": 0}, "on_each_pair's_order": {"agree": 3, "disagree": 0}}, "HSE06-D3(BJ) against r²SCAN+rVV10": {"on_each_member's_sign": {"agree": 3, "disagree": 0}, "on_each_pair's_order": {"agree": 3, "disagree": 0}, "mean_difference": -0.597, "mean_absolute_difference_as_percent_of_the_mean_size": 7.8, "mean_absolute_difference_in_changes_between_members_as_percent_of_their_mean_size": 5.9}, "rev-vdW-DF2 against r²SCAN+rVV10": {"on_each_member's_sign": {"agree": 3, "disagree": 0}, "on_each_pair's_order": {"agree": 3, "disagree": 0}, "mean_difference": -1.01, "mean_absolute_difference_as_percent_of_the_mean_size": 13.2, "mean_absolute_difference_in_changes_between_members_as_percent_of_their_mean_size": 2.7}, "ωB97M-V against r²SCAN+rVV10": {"on_each_member's_sign": {"agree": 3, "disagree": 0}, "on_each_pair's_order": {"agree": 3, "disagree": 0}, "mean_difference": -0.317, "mean_absolute_difference_as_percent_of_the_mean_size": 4.1, "mean_absolute_difference_in_changes_between_members_as_percent_of_their_mean_size": 3.2}, "RPBE against r²SCAN+rVV10": {"on_each_member's_sign": {"agree": 3, "disagree": 0}, "on_each_pair's_order": {"agree": 3, "disagree": 0}, "mean_difference": -2.49, "mean_absolute_difference_as_percent_of_the_mean_size": 32.6, "mean_absolute_difference_in_changes_between_members_as_percent_of_their_mean_size": 0.9}}}, {"quantity": "the energy of the whole removal from the bulk crystal, in eV", "methods_and_checks": ["A model of a step in thermal atomic layer etching. Materials and reagents are varied systematically, so this pair needn't be a known or workable etch. Each value is the energy of its equation's right side less the left, so a large positive one is a very unfavourable step. What isn't in square brackets is a gas. Each gas is the one written molecule, though some would condense or form dimers, as those of Al and Ga do strongly. Plane-wave PAW DFT, with no zero-point terms. Learned potentials proposed the structures, r²SCAN+rVV10 converged them, and any other method is a single point on those. RPBE has no dispersion term, so can put a state that dispersion binds, as it does a large adsorbed molecule, far too high. This sort missed our check against the temperatures at which chlorosilanes and TiCl₄ begin to etch fluoride powders, which tests only an order. Over 17 cases, the energy of an atom's whole removal from one flat face in r²SCAN+rVV10 put 28 of 38 like pairs (74%) in the measured order, where the mark was 75% and chance gives 50%. Those cases rest on seven slabs, and no other ligand or sort of surface was tested. With two or more ligands on the atom, one search alone can miss a far lower form. "], "members": [{"member": "1", "note": "[Al's share of the crystal] + NH₃ → AlF₂(NH₂) + HF.", "r²SCAN+rVV10": 4.29, "HSE06-D3(BJ)": 3.93, "rev-vdW-DF2": 3.66, "RPBE": 2.66, "ωB97M-V": 4.07}, {"member": "2", "note": "[Al's share of the crystal] + 2 NH₃ → AlF(NH₂)₂ + 2 HF.", "r²SCAN+rVV10": 5.32, "HSE06-D3(BJ)": 4.9, "rev-vdW-DF2": 4.66, "RPBE": 3.68, "ωB97M-V": 5.07}, {"member": "3", "note": "[Al's share of the crystal] + 3 NH₃ → Al(NH₂)₃ + 3 HF.", "r²SCAN+rVV10": 6.49, "HSE06-D3(BJ)": 6.0, "rev-vdW-DF2": 5.78, "RPBE": 4.82, "ωB97M-V": 6.19}], "agreement": {"margin": 0.03, "all methods but RPBE": {"on_each_member's_sign": {"agree": 3, "disagree": 0}, "on_each_pair's_order": {"agree": 3, "disagree": 0}}, "all methods": {"on_each_member's_sign": {"agree": 3, "disagree": 0}, "on_each_pair's_order": {"agree": 3, "disagree": 0}}, "HSE06-D3(BJ) against r²SCAN+rVV10": {"on_each_member's_sign": {"agree": 3, "disagree": 0}, "on_each_pair's_order": {"agree": 3, "disagree": 0}, "mean_difference": -0.423, "mean_absolute_difference_as_percent_of_the_mean_size": 7.9, "mean_absolute_difference_in_changes_between_members_as_percent_of_their_mean_size": 5.9}, "rev-vdW-DF2 against r²SCAN+rVV10": {"on_each_member's_sign": {"agree": 3, "disagree": 0}, "on_each_pair's_order": {"agree": 3, "disagree": 0}, "mean_difference": -0.667, "mean_absolute_difference_as_percent_of_the_mean_size": 12.4, "mean_absolute_difference_in_changes_between_members_as_percent_of_their_mean_size": 3.6}, "ωB97M-V against r²SCAN+rVV10": {"on_each_member's_sign": {"agree": 3, "disagree": 0}, "on_each_pair's_order": {"agree": 3, "disagree": 0}, "mean_difference": -0.257, "mean_absolute_difference_as_percent_of_the_mean_size": 4.8, "mean_absolute_difference_in_changes_between_members_as_percent_of_their_mean_size": 3.6}, "RPBE against r²SCAN+rVV10": {"on_each_member's_sign": {"agree": 3, "disagree": 0}, "on_each_pair's_order": {"agree": 3, "disagree": 0}, "mean_difference": -1.65, "mean_absolute_difference_as_percent_of_the_mean_size": 30.7, "mean_absolute_difference_in_changes_between_members_as_percent_of_their_mean_size": 1.8}}}]}